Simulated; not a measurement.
{"formula": "AlZrSbO6", "space_group": "P4_2nm", "property": "surface energy and band edges", "of": {"face": "(1 1 0)", "termination": "2 O, with O at 0.11 Å beneath it as cut"}, "method": {"name": "r²SCAN on a slab, with HSE06 for the band edges that are marked so", "program": "dft", "known_error": "In our tests on ten faces, ionisation energies were on average 0.4 eV off in HSE06 and 0.8 in r²SCAN, and up to 1.1 and 1.7 too low (MgO), and seven faces' affinities 0.3 and 0.4 eV off on average, and up to 0.9 and 1.2; the surface energy is untested."}, "notes": ["The band edges are the crystal's own, and leave out the face's states in the gap.", "The cut breaks 3.3 Al–O (1.95 Å), 3.3 Sb–O (2.00 Å) and 3.3 Zr–O (2.08 Å) bonds per nm², for the two new faces together.", "The slab is bare and stoichiometric. A learned potential (PET-OMat) chose its cut and starting positions, from which r²SCAN relaxed it, with its middle held. A reconstruction may have been missed.", "The values leave out spin–orbit coupling.", "The remaining notes are on the crystal's structure and ground state.", "The gap in r²SCAN is typically 20 to 30% too narrow, by our tests."], "caution": "Some of these results are doubtful; see the notes after them.", "structure": {"cell": {"a": 4.658, "c": 9.209}, "sites": [["Al", "2a", 0, 0, 0], ["Zr", "2a", 0, 0, 0.3315], ["Sb", "2a", 0, 0, 0.6663], ["O", "4c", 0.1839, 0.1839, 0.8373], ["O", "4c", 0.1973, 0.1973, 0.1557], ["O", "4c", 0.2049, 0.2049, 0.5073]], "relaxed_in": "r²SCAN", "starting_structure": "a calculated one from the Alexandria database", "slab": {"atoms": 108, "thickness_A": 19.8, "surface_cell": {"a": 6.59, "b": 9.21, "gamma": 90.0}}}, "values": {"surface_energy_J_per_m2": 1.26, "ionisation_energy_eV": 7.94, "electron_affinity_eV": 4.69, "ionisation_energy_hse06_eV": 8.77, "electron_affinity_hse06_eV": 4.37, "gap_at_face_eV": 2.39, "filled_surface_states_above_valence_top_eV": 0.28, "empty_surface_states_below_conduction_bottom_eV": 0.58, "tensile_surface_stress_averaged_over_directions_N_per_m": 0.9, "outer_atoms_move_out_from_slab_middle_A": {"O": 0.01}}, "ground_state": {"method": "r²SCAN", "program": "dft", "energy_above_hull_meV_per_atom": 60, "magnetic_order": "none"}, "notes_on_the_results": {"notes": ["The surface stress isn't converged with thickness: a thinner slab gives 1.3 N/m."]}, "run_times": {"this_property": ["The learned potential PET-OMat, first guess at the structure, which DFT may not use (18 atoms): 14 s on 4 vCPUs (AMD EPYC).", "The learned potential PET-OMat, screening and relaxations of candidate slabs, 4 runs (at most 128 atoms): from 1.7 min (1 face) to 5.6 min (13 faces) on 16 vCPUs, summing to 14 min.", "r²SCAN relaxation in a fixed cell, 7 runs (cell with vacuum): from 43 s (54 atoms, 8 k-points, 6 steps) to 11 min (108 atoms, 36 k-points, 7 steps) on 16 vCPUs (Intel Xeon), summing to 20 min.", "r²SCAN single point, 13 runs: from 33 s (72 atoms, 12 k-points, cell with vacuum) to 9.4 min (108 atoms, 81 k-points, cell with vacuum) on 16 vCPUs, summing to 36 min.", "r²SCAN single point, 6 runs: from 19 s (18 atoms, 60 k-points) to 71 s (72 atoms, 4 k-points, cell with vacuum) on 4 vCPUs (Intel Xeon), summing to 3.4 min.", "r²SCAN single point with band energies, 2 runs (cell with vacuum): 2.5 min (90 atoms, 15 k-points, bands at 22 k-points) and 2.8 min (108 atoms, 12 k-points, bands at 14 k-points) on 16 vCPUs (Intel Xeon).", "r²SCAN single point with band energies, 2 runs (18 atoms, bands at 1 k-point): 20 s (32 k-points) and 25 s (75 k-points) on 4 vCPUs (Intel Xeon).", "HSE06 single point with band energies (18 atoms, 32 k-points, bands at 1 k-point): 9 s on 16 vCPUs (AMD EPYC).", "HSE06 single point, 3 runs (cell with vacuum): from 88 s (72 atoms, 4 k-points) to 8.0 min (72 atoms, 8 k-points) on 16 vCPUs (Intel Xeon), summing to 11 min.", "Together these used 23 vCPU-hours.", "These runs were for 4 cuts of its faces together."]}}